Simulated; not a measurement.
{"formula": "Y3RhGe3", "space_group": "C2/m", "property": "electric field gradients and quadrupole couplings", "method": {"name": "r²SCAN", "program": "dft", "known_error": "In our tests on 74 crystals, 83 quadrupole couplings of various elements lay typically 10% from the measured ones, and within 25% four times in five, though small ones can be far off."}, "notes": ["The gradients are for atoms at rest. Vzz is the tensor's principal value of largest size. A coupling is the size of eQVzz/h, for the isotope's tabulated quadrupole moment Q (Stone, IAEA, INDC(NDS)-0833, 2021). A site's number counts its element's sites in the structure's order."], "caution": "Some of these results are doubtful; see the notes after them.", "values": {"sites": {"Y1": {"Vzz_1e21_V_per_m2": 1.77, "asymmetry": 0.39}, "Y2": {"Vzz_1e21_V_per_m2": -2.33, "asymmetry": 0.02}, "Y3": {"Vzz_1e21_V_per_m2": -2.5, "asymmetry": 0.78}, "Rh": {"Vzz_1e21_V_per_m2": 5.01, "asymmetry": 0.5}, "Ge1": {"Vzz_1e21_V_per_m2": 6.74, "asymmetry": 0.89, "Vzz_axis": "at 61° to its shortest bond (to Rh)", "isotope": "73Ge", "quadrupole_coupling_size_MHz": 32.0, "highest_NQR_line_MHz": 4.97}, "Ge2": {"Vzz_1e21_V_per_m2": -8.66, "asymmetry": 0.37, "Vzz_axis": "along b", "isotope": "73Ge", "quadrupole_coupling_size_MHz": 41.0, "highest_NQR_line_MHz": 6.76}, "Ge3": {"Vzz_1e21_V_per_m2": 9.88, "asymmetry": 0.6, "Vzz_axis": "towards a neighbouring Ge", "isotope": "73Ge", "quadrupole_coupling_size_MHz": 46.8, "highest_NQR_line_MHz": 7.58}}}, "structure": {"cell": {"a": 10.745, "b": 4.258, "c": 13.832, "beta": 110.21}, "sites": [["Y", "4i", 0.0277, 0, 0.3801], ["Y", "4i", 0.0989, 0, 0.9208], ["Y", "4i", 0.2401, 0, 0.2291], ["Rh", "4i", 0.2563, 0, 0.5862], ["Ge", "4i", 0.3673, 0, 0.4516], ["Ge", "4i", 0.3739, 0, 0.9232], ["Ge", "4i", 0.4606, 0, 0.7618]], "relaxed_in": "r²SCAN", "starting_structure": "a calculated one from the Alexandria database"}, "ground_state": {"method": "r²SCAN", "program": "dft", "energy_above_hull_meV_per_atom": 2, "magnetic_order": "none"}, "notes_on_the_results": {"notes": ["By Löwdin's projections, Ge1's p orbital along the axis of Vzz holds 0.92 electrons, and the two across it 1.05 each on average; Ge2's p orbital along the axis of Vzz holds 1.15 electrons, and the two across it 0.97 each on average; Ge3's p orbital along the axis of Vzz holds 0.90 electrons, and the two across it 1.13 each on average. These counts move charge from anions to cations, so they compare only between sites with like neighbours, and to about 0.03 electron. In our tests such counts followed large changes of a gradient, but not always those of about 10%.", "At Y1, Y2, Y3 and Rh, a coarser mesh of k-points may change the gradient by up to a quarter, or by 0.04 × 10²¹ V/m² where it is small.", "Where the asymmetry is near 1, Vzz's sign and axis say little."]}, "run_times": {"this_property": ["r²SCAN single point with electric field gradients, 2 runs (14 atoms): 14 s (288 k-points) and 35 s (735 k-points) on 16 vCPUs (AMD EPYC).", "r²SCAN single point (14 atoms, 288 k-points): 20 s on 16 vCPUs (AMD EPYC).", "Together these used 18 vCPU-minutes."]}}